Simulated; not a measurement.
{"formula": "CaMn3Cl8", "space_group": "R-3m", "property": "phonon spectrum", "method": {"name": "harmonic phonons by finite displacements in r²SCAN+U+rVV10", "program": "The DFT code for the forces and phonopy 4.13 for the interpolation, with our own scripts for the force constants and sums", "known_error": "In our tests of r²SCAN on magnetic insulators, mostly with a U, the highest optical frequency at Γ, without any longitudinal shift, was typically 1% from the measured one and at worst 35% (17 crystals), and the entropy, which lacks the spins' part, up to 22% too low (4)."}, "notes": ["The force constants are from frozen waves at 4 distinct wavevectors, on a superlattice that is at least 14 Å across.", "The LO–TO splitting is from Born charges and ε∞ found by perturbation theory with PBEsol+U, on the crystal as relaxed in PBEsol+U, with a U of 3.9 eV on Mn, so the longitudinal modes and the highest frequency are less sure than the rest.", "The optical frequencies at Γ are without the shift of the longitudinal modes.", "The sums over the modes are given whether or not the crystal survives to each temperature, and leave out anharmonicity, thermal expansion and the spins' part.", "An instability between the calculated wavevectors could be missed, as could a weak one to a uniform strain.", "The Debye temperature is that of a Debye spectrum with the same mean frequency, and can lie far from the usual one, which rests on the sound waves.", "The dispersion's lines are in the reciprocal axes of the conventional cell, and run from Γ up to the wave that doubles the primitive cell. A point with * is interpolated, which is least sure for the lowest branches, and can make a real mode imaginary. At ζ = 0 the longitudinal modes have their shift for that direction.", "Wavevectors q are in the reciprocal axes of the conventional cell.", "The remaining notes are on the crystal's structure and ground state.", "In our tests on five chlorides and bromides, the gap in r²SCAN with a U was up to 1.5 eV too narrow.", "r²SCAN+U+rVV10 can choose the wrong magnetic order, or give one to a crystal that really has none."], "caution": "The crystal's structure or ground state is in some doubt; see the notes after the results.", "values": {"has_imaginary_modes": false, "highest_frequency_cm-1": 312, "optical_frequencies_at_gamma_cm-1": [64, 70, 70, 95, 96, 96, 122, 128, 128, 143, 143, 155, 155, 158, 158, 174, 174, 183, 183, 193, 201, 201, 223, 223, 226, 228, 228, 232, 236, 250, 272, 292, 292], "highest_longitudinal_frequency_at_gamma_cm-1": 312, "frequencies_at_zone_boundary_cm-1": {"q = (0, 0, 3/2)": [28, 28, 55, 73, 75, 75, 92, 94, 94, 130, 130, 132, 142, 142, 158, 161, 161, 173, 174, 174, 190, 195, 195, 200, 200, 221, 221, 221, 223, 223, 231, 235, 244, 284, 284, 301], "q = (1/2, 0, 1/2)": [39, 46, 59, 61, 66, 68, 102, 112, 116, 126, 128, 133, 135, 146, 153, 156, 162, 171, 172, 180, 192, 196, 202, 205, 208, 221, 223, 225, 226, 230, 235, 238, 253, 266, 279, 312], "q = (0, 1/2, 1)": [43, 54, 65, 65, 71, 74, 100, 110, 115, 125, 129, 139, 140, 141, 143, 163, 166, 170, 176, 178, 196, 202, 203, 209, 217, 220, 221, 222, 222, 228, 230, 239, 249, 258, 286, 291]}, "dispersion_cm-1": {"(ζ, 0, 0)": {"ζ = 0": [0, 0, 0, 64, 70, 70, 95, 96, 96, 122, 128, 128, 143, 143, 155, 155, 158, 159, 174, 183, 183, 193, 196, 201, 215, 223, 226, 228, 228, 232, 236, 250, 265, 272, 292, 312], "ζ = 3/4*": [40, 44, 62, 64, 69, 71, 86, 104, 107, 130, 132, 133, 143, 144, 149, 152, 162, 173, 178, 182, 188, 197, 198, 206, 210, 221, 222, 223, 224, 224, 231, 236, 247, 280, 282, 299], "ζ = 3/2": [43, 54, 65, 65, 71, 74, 100, 110, 115, 125, 129, 139, 140, 141, 143, 163, 166, 170, 176, 178, 196, 202, 203, 209, 217, 220, 221, 222, 222, 228, 230, 239, 249, 258, 286, 291]}, "(ζ, ζ, 0)": {"ζ = 0": [0, 0, 0, 64, 70, 70, 95, 96, 96, 122, 128, 128, 143, 143, 155, 155, 158, 159, 174, 183, 183, 193, 196, 201, 215, 223, 226, 228, 228, 232, 236, 250, 265, 272, 292, 312], "ζ = 1/3*": [39, 53, 54, 69, 82, 84, 84, 105, 117, 120, 137, 137, 146, 148, 151, 151, 158, 162, 178, 188, 192, 199, 199, 209, 216, 221, 221, 223, 224, 225, 236, 242, 251, 254, 288, 298], "ζ = 1/2": [43, 54, 65, 65, 71, 74, 100, 110, 115, 125, 129, 139, 140, 141, 143, 163, 166, 170, 176, 178, 196, 202, 203, 209, 217, 220, 221, 222, 222, 228, 230, 239, 249, 258, 286, 291]}, "(0, 0, ζ)": {"ζ = 0": [0, 0, 0, 64, 70, 70, 95, 96, 96, 122, 128, 128, 143, 143, 155, 155, 158, 159, 174, 174, 183, 183, 193, 201, 201, 223, 223, 228, 228, 232, 234, 236, 252, 292, 292, 293], "ζ = 3/4*": [21, 21, 39, 69, 72, 72, 94, 95, 95, 127, 129, 129, 142, 142, 157, 157, 157, 166, 175, 175, 187, 187, 192, 202, 202, 222, 222, 226, 226, 226, 232, 236, 249, 288, 288, 297], "ζ = 3/2": [28, 28, 55, 73, 75, 75, 92, 94, 94, 130, 130, 132, 142, 142, 158, 161, 161, 173, 174, 174, 190, 195, 195, 200, 200, 221, 221, 221, 223, 223, 231, 235, 244, 284, 284, 301]}}, "density_of_states": {"bin_width_cm-1": 20, "percent_of_modes": [0, 2, 6, 8, 5, 4, 10, 11, 7, 10, 9, 16, 5, 2, 5, 1]}, "mean_frequency_cm-1": 167, "mean_frequency_by_element_cm-1": {"Ca": 195, "Mn": 145, "Cl": 172}, "debye_temperature_of_the_mean_frequency_K": 321, "widest_gap_cm-1": 0, "zero_point_energy_meV_per_atom": 31.1, "vibrational_free_energy_meV_per_atom": {"50 K": 30, "100 K": 27, "200 K": 7, "298 K": -23, "600 K": -158, "1000 K": -397}, "vibrational_entropy_J_per_K_mol_atoms": {"50 K": 3.8, "100 K": 11.6, "200 K": 24.9, "298 K": 33.9, "600 K": 50.8, "1000 K": 63.4}, "isochoric_heat_capacity_J_per_K_mol_atoms": {"50 K": 7.0, "100 K": 15.6, "200 K": 21.8, "298 K": 23.4, "600 K": 24.6, "1000 K": 24.8}, "isochoric_specific_heat_at_298_K_J_per_g_K": 0.576, "mean_on_site_force_constant_N_per_m": {"Ca": 113, "Mn": 85, "Cl": 70}, "rms_displacement_along_one_axis_at_298_K_Å": {"Ca": 0.153, "Mn": 0.135, "Cl": 0.134}, "rms_displacement_along_one_axis_at_0_K_Å": {"Ca": 0.059, "Mn": 0.054, "Cl": 0.059}, "rms_displacement_by_axis_at_298_K_Å": {"Ca": {"c": 0.214, "perpendicular to c": 0.111}, "Mn": {"c": 0.166, "perpendicular to c": 0.116}, "Cl": {"c": 0.14, "perpendicular to c": 0.131}}}, "structure": {"cell": {"a": 7.57, "c": 17.396}, "sites": [["Ca", "3a", 0, 0, 0], ["Mn", "9e", 0.5, 0, 0], ["Cl", "6c", 0, 0, 0.2538], ["Cl", "18h", 0.1576, 0.8424, 0.5862]], "relaxed_in": "r²SCAN+U+rVV10 (U = 1.7 eV on Mn)", "starting_structure": "a calculated one from the Alexandria database"}, "ground_state": {"method": "r²SCAN+U+rVV10", "program": "dft", "energy_above_hull_meV_per_atom": 20, "magnetic_order": "antiferromagnetic", "kind_of_order_is_decided_in_this_method": false}, "notes_on_the_results": {"notes": ["The zone's boundary is listed only where a wave doubles the cell. The softest mode there has 56% of its kinetic energy on Cl and 36% on Mn, and moves the atoms mostly perpendicular to c.", "The spectrum has no gap wider than 6 cm⁻¹.", "The forces are those of its calculated antiferromagnetic order at 0 K.", "The remaining notes are on the crystal's structure and ground state.", "The crystal's relaxation began in space group C2/m with 12 atoms in the primitive cell, and ended within 0.03 Å of the higher symmetry of space group R-3m.", "The magnetic order is undecided, since the lowest states are too close to rank with confidence.", "The gap depends on the order: in r²SCAN+U+rVV10 and on the same k-points, another state, with a net moment of 15.0 μB per formula unit, has a gap that is 0.19 eV narrower."]}, "run_times": {"this_property": ["r²SCAN+U+rVV10 single point, 41 runs (spin-polarised): from 12 s to 57 s (both of those: 24 atoms, 32 k-points) on 16 vCPUs, summing to 18 min.", "PBEsol+U single point (24 atoms, 25 k-points, spin-polarised): 15 s on 4 vCPUs (Intel Xeon).", "PBEsol+U relaxation, 3 runs (24 atoms, spin-polarised): from 11 s (25 k-points, 2 steps) to 18 s (25 k-points, 7 steps) on 16 vCPUs, summing to 43 s.", "PBEsol+U single point with band energies, 2 runs (24 atoms, 64 k-points, spin-polarised): 6 s (bands at 3 k-points) and 13 s (bands at 26 k-points) on 16 vCPUs (AMD EPYC).", "PBEsol+U DFPT permittivity and Born charges with their ground state (24 atoms, 25 k-points, further k-points of its own for the field's response, spin-polarised): 35 s on 16 vCPUs (AMD EPYC).", "phonopy, phonon spectrum and thermal properties from given force constants (12 atoms): 2 s on 4 vCPUs (AMD EPYC).", "phonopy, phonon density of states from given force constants (12 atoms): 2 s on 4 vCPUs (AMD EPYC).", "phonopy, phonon dispersion from given force constants (12 atoms): 2 s on 4 vCPUs (AMD EPYC).", "Together these used 5.1 vCPU-hours."]}}